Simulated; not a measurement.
{"formula": "ZrB12", "space_group": "Fm-3m", "property": "the elastic constants, and the bulk, shear and Young's moduli", "method": {"name": "small strains, starting from the crystal as relaxed in rVV10", "program": "VASP 6.6.1", "run_in": "rVV10", "as_run": ["VASP strained the relaxed crystal, in rVV10."], "in_general": "The cell is strained slightly along each independent direction, its atoms are relaxed, and the elastic constants are read from the stresses, in the ground state's own method and magnetic order. The moduli are Hill's means for a dense polycrystal at 0 K. They say how a perfect crystal gives at first, and nothing of when it yields or breaks. Our DFT code, VASP or ABINIT gives the forces and stresses, and our own scripts fit the constants to them. Outside our DFT code they also relax the atoms, and they correct VASP's stress for its cutoff."}, "notes": ["VASP strained the relaxed crystal, in rVV10."], "structure": {"cell": {"a": 7.412}, "sites": [["Zr", "4a", 0, 0, 0], ["B", "48i", 0.5, 0.1696, 0.1696]], "relaxed_in": "rVV10", "starting_structure": "a measured one from the Crystallography Open Database"}, "values": {"bulk_modulus_in_GPa": 230, "shear_modulus_in_GPa": 206, "Young's_modulus_in_GPa": 476}, "notes_on_the_results": {"notes": ["Elastic constants in GPa (atoms relaxed under strains of about 2%): C₁₁ = 432, C₁₂ = 130, C₄₄ = 253.", "A polycrystal, by Hill's mean: bulk modulus 230 GPa, shear modulus 206 GPa, Young's modulus 476 GPa, Poisson's ratio 0.16."]}, "run_times": {"this_calculation": ["The learned potential PET-OMat, finite-difference Hessian to precondition DFT's relaxation, 2 runs (13 atoms): 12 s each on 4 vCPUs (AMD EPYC).", "VASP, rVV10 relaxation in a fixed cell for the elastic constants, 2 runs (13 atoms, 11×11×11 k-mesh, 3 steps): 4.8 to 5.8 min each on 16 vCPUs.", "Together these used 2.8 vCPU-hours."]}}